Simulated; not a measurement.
{"formula": "SrMgIrZn2", "space_group": "P4/mmm", "property": "plasma frequency and Fermi velocity", "method": {"name": "r²SCAN", "program": "The DFT code and BoltzTraP2 26.3.1", "known_error": "In our tests on 28 metals, its plasma frequencies missed the measured ones by 13% in the median and were mostly too high, most of all in the magnets Fe and FeSn, at 1.7 and 2.6 times the measured."}, "notes": ["BoltzTraP2 interpolated the bands from 180 irreducible k-points. The sums over the Fermi surface are at 300 K, without spin–orbit coupling. The plasma frequency is Drude's, unscreened. All electrons are taken to have one mean free path λ, which isn't calculated. Correlations that make electrons heavier are left out."], "values": {"plasma_frequency_eV": 4.7, "rms_fermi_velocity_1e5_m_per_s": 7.3, "resistivity_times_mean_free_path_1e-16_ohm_m2": 18.8, "lowest_plasma_frequency_eV": 4.52, "highest_plasma_frequency_eV": 4.79, "resistivity_times_mean_free_path_along_best_axis_1e-16_ohm_m2": 18.3, "resistivity_times_mean_free_path_along_worst_axis_1e-16_ohm_m2": 20.0}, "structure": {"cell": {"a": 4.868, "c": 4.886}, "sites": [["Sr", "1a", 0, 0, 0], ["Mg", "1c", 0.5, 0.5, 0], ["Ir", "1d", 0.5, 0.5, 0.5], ["Zn", "2e", 0, 0.5, 0.5]], "relaxed_in": "r²SCAN", "starting_structure": "a calculated one from the Alexandria database"}, "ground_state": {"method": "r²SCAN", "program": "dft", "energy_above_hull_meV_per_atom": 67, "magnetic_order": "none"}, "notes_on_the_results": {"notes": ["The plasma frequency is 4.79 eV in the ab plane and 4.52 along c, with a root mean square of 4.70. On their own k-mesh, these sums have 0.37 states per eV and atom at the Fermi level.", "The resistivity times λ is 18.3 × 10⁻¹⁶ Ω m² in the ab plane and 20.0 along c, with a harmonic mean of 18.8."]}, "run_times": {"this_property": ["r²SCAN single point with band energies, 3 runs (5 atoms, 360 k-points): from 14 s (bands at 75 k-points) to 23 s (bands at 320 k-points) on 4 vCPUs (Intel Xeon), summing to 52 s.", "BoltzTraP2, band interpolation and Boltzmann transport, 2 runs (5 atoms, 4 bands): 14 s (75 irreducible k-points) and 15 s (180 irreducible k-points) on 4 vCPUs (AMD EPYC).", "Together these used 5.4 vCPU-minutes."]}}